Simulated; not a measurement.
{"formula": "Tl2AgI3", "space_group": "R-3", "property": "lattice thermal conductivity", "of": {"temperature_K": 300}, "method": {"name": "the phonons' Boltzmann equation with three-phonon, four-phonon and isotope scattering, and wave-like tunnelling between branches, on forces from r²SCAN+rVV10", "program": "The DFT code, phono3py 4.13 and FourPhonon 1.3, with our own scripts for the force constants", "known_error": "In our tests near 300 K, some in PBEsol, crystals that were too anharmonic for this method or had imaginary modes came out at 0.3 to 4 times the measured value."}, "notes": ["An element's sites are numbered in the order in which the structure lists them.", "Wavevectors q are in the reciprocal axes of the conventional cell.", "The vibrations are calculated without spin–orbit coupling, which can shift them with such heavy atoms.", "The remaining notes are on the crystal's structure and ground state.", "r²SCAN+rVV10 puts Cu's and Ag's filled d levels too high, so such a compound's gap is typically 1 to 2 eV too narrow, and can close.", "With spin–orbit coupling a gap in r²SCAN+rVV10 is usually too narrow, so it needn't be nearer the real one than the gap without."], "caution": "Some of these results are doubtful; see the notes after them.", "structure": {"cell": {"a": 10.412, "c": 19.757}, "sites": [["Tl", "18f", 0.032, 0.4059, 0.076], ["Ag", "3a", 0, 0, 0], ["Ag", "6c", 0, 0, 0.1567], ["I", "3b", 0, 0, 0.5], ["I", "6c", 0, 0, 0.2973], ["I", "18f", 0.0032, 0.2478, 0.9104]], "relaxed_in": "r²SCAN+rVV10", "starting_structure": "a measured one from the Crystallography Open Database"}, "values": {"conductivity_W_per_m_K": null}, "ground_state": {"method": "r²SCAN+rVV10", "program": "dft", "energy_above_hull_meV_per_atom": 0, "magnetic_order": "none"}, "notes_on_the_results": {"notes": ["The conductivity isn't settled, since in displacements as large as thermal motion's at 300 K the cubic forces are 30.3% of the harmonic ones, and we trust force constants of the lattice at rest only up to 30%. The fitted force constants give no imaginary phonon.", "Its phonons' widths are on average 19.3% of their frequencies, counting none as over 100%, where we trust this perturbation theory only up to 8%. Without four-phonon scattering, whose calculated rates are unsure once they are so high, the mean width would be 12.4%. The solution itself came to 0.19 W/(m K), as a mean over directions. That and the figures below may be far off, and count as no values. In our tests, crystals that were too anharmonic mostly came out at 0.4 to 0.9 times their measured conductivities, but CuI at 4 times. The force constants were fitted to the forces in 78 randomly displaced supercells, with Born charges found by perturbation theory with r²SCAN.", "By direction, the solution came to 0.17 W/(m K) in the plane of a and b, and 0.21 along c.", "The heat capacity is 1.20 MJ/(m³ K). In displacements as large as classical thermal motion's, the cubic forces are 30% of the harmonic ones. The strongest bonds set that figure, which says little of a loosely held atom. Over all the modes, most of which carry little heat, the phonons' widths are on average 19.3% of their frequencies, and would be 12.4% without four-phonon scattering. Four-phonon collisions make 27% of the scattering of those that carry the heat.", "Half of the heat is carried by phonons below 15 cm⁻¹, and nine tenths below 29, in a spectrum that reaches 134 and whose widest gap runs from 107 to 130. Half is carried by free paths of over 6.8 nm, in modes that hold 0.38% of the heat capacity. Half is carried by phonons that are faster than 1.0 km/s, and half by those that live longer than 5.7 ps. These medians follow whichever modes still carry the heat, so more scattering can raise them.", "By frequency, 23% of the heat is carried below 10 cm⁻¹, and from there, in steps of 5 cm⁻¹, the shares are 28, 25, 10, 4, 2, 1 and 1%, with 5% above 45. By branch, counted from the lowest at each wavevector, the first 6 carry 26, 27, 32, 1, 0 and 0%, and the other 48 together 12%.", "These are the 8 modes with the largest shares of the heat on this mesh of 441 wavevectors, each with its number of equivalent wavevectors, its frequency, speed and lifetime, and their joint share: branch 3 at q = (1/7, 0, 0), ×6, 11 cm⁻¹, 2.0 km/s, 11 ps, 9.1%; branch 2 at q = (1/7, 0, 0), ×6, 6 cm⁻¹, 1.2 km/s, 22 ps, 6.0%; branch 3 at q = (1/7, 0, 1/3), ×6, 17 cm⁻¹, 2.1 km/s, 6.0 ps, 4.9%; branch 3 at q = (0, 1/7, 1/3), ×6, 17 cm⁻¹, 2.1 km/s, 5.8 ps, 4.8%; branch 1 at q = (1/7, 0, 0), ×6, 5 cm⁻¹, 0.98 km/s, 20 ps, 3.9%; branch 3 at q = (0, 0, 1/3), ×2, 14 cm⁻¹, 2.4 km/s, 7.3 ps, 3.3%; branch 1 at q = (0, 1/7, 1/3), ×6, 8 cm⁻¹, 1.0 km/s, 12 ps, 2.3%; branch 3 at q = (1/7, 1/7, 0), ×6, 19 cm⁻¹, 1.8 km/s, 4.5 ps, 2.3%. The modes nearest Γ also stand for the longer waves that the mesh misses, so their shares, and those of the lowest frequencies, depend on the mesh. The four-phonon rates are sampled at random, so the lifetime and share of a mode that is scattered mostly that way can be far off.", "It would be 17% higher without four-phonon scattering, the same with one isotope of each element, and the same by relaxation times. Tunnelling between modes gives 58% of it, or 0.11 W/(m K), which is left out of the shares of the heat above. Our own correction for the longest sound waves, which phono3py's mesh samples poorly, gives 8% of the conductivity. In grains of 100 nm, whose walls scatter every phonon, it is 0.18 W/(m K), or 95% as much. That includes 0.11 W/(m K) of tunnelling, which was calculated again with the walls' scattering added to the modes' widths. Of the heat in those grains, tunnelling aside, half is carried below 16 cm⁻¹ and nine tenths below 31, and the lowest three branches carry 84%. With tunnelling, the conductivity within such a grain is 0.16 W/(m K) along a, 0.16 along b and 0.20 along c. Tunnelling isn't calculated again for the mean values without four-phonon scattering and with one isotope of each element, but is held at 0.11 W/(m K).", "By the fitted force constants, the lowest optical mode at Γ is 27 cm⁻¹, with 79% of its kinetic energy on Tl, 11% on I and 10% on Ag; and the lowest mode of the waves that double the cell, at q = (1/2, 0, 1/2), is 19 cm⁻¹, with 69% of its kinetic energy on Tl and 27% on I (14% on I3). Under 40 cm⁻¹ the fit can be off by tens of cm⁻¹, and can hide a weak instability. A mode can be low because its atoms are heavy, so these shares needn't show which atom is held most loosely.", "At 300 K its phonons are strongly damped. Heat then also shifts their frequencies, which is left out, and can change the value by a third or more.", "A separate calculation of its harmonic spectrum, by frozen waves, found no imaginary mode at its own wavevectors.", "The remaining notes are on the crystal's structure and ground state.", "The ground state's band edges weren't searched for again with spin–orbit coupling, so its gap with that may be too wide."]}, "run_times": {"this_property": ["Drawing of randomly displaced supercells: 1 s on 4 vCPUs (Intel Xeon).", "r²SCAN+rVV10 single point, 82 runs: from 11 s (54 atoms, 2 k-points) to 45 s (90 atoms, 4 k-points) on 16 vCPUs (AMD EPYC), summing to 27 min.", "r²SCAN DFPT permittivity and Born charges with their ground state (18 atoms, 3×3×3 k-mesh, further k-points of its own for the field's response): 69 s on 16 vCPUs (AMD EPYC).", "phono3py and FourPhonon, phonon Boltzmann transport with three-phonon scattering and randomly sampled four-phonon processes, after a fit of force constants to given forces (18 atoms, 441 three-phonon q-points): 4.0 min on 16 vCPUs (AMD EPYC).", "Together these used 8.6 vCPU-hours."]}}